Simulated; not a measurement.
{"formula": "GdOCl", "space_group": "P4/nmm", "property": "orbital make-up of the electronic states", "method": {"name": "r²SCAN, with Löwdin's projections of the states", "program": "our DFT code", "known_error": "In our tests on 61 crystals, our DFT code and VASP agreed within 0.05 eV on a centre and 1 point on a share nine times in ten, but another choice of orbitals often changes a share by 10 to 60% of itself, and typically moves a centre by 0.1 eV, or by 0.3 for an early metal's d and 0.7 for a metal's p."}, "notes": ["Our DFT code projects the states on free atoms' orbitals, made orthogonal by Löwdin's method, and our own script averages over energy, so counts and shares are approximate.", "A shell's centre is the mean energy of the middle 80% of its filled states, over all its element's atoms, and its marks are the means around their 10% and 90% points. Its count includes its share of the bonds, so a formally empty shell has one too.", "What a shell has below the lowest energy that is counted, as in the 2s bands of N, O and F, is left out, so its count can be short.", "r²SCAN puts Gd's filled 4f states about 3 eV too high, and its empty ones too low.", "Energies are from the valence-band top, and states are counted down to −12 eV. A shell may have gaps between its marks, so its centre is a mean and needn't be a level. Weight in a distant band can pull a mark far out, and the centre too.", "The shares of the highest filled and the lowest empty state are means over any states that are degenerate with them. Those within 0.3 eV can differ, since a flatter band nearby can outweigh that state.", "The rest of the states lies in shells that aren't named, such as most elements' outer s, or in no orbital, as between the atoms. Most metals' empty p shells aren't projected on, so their neighbours' counts and shares take in part of that weight.", "The d shell of Gd is wide enough to take in part of the neighbours' states, so its weight in the filled states can be too high.", "These states are calculated without spin–orbit coupling, which would split Gd 4f.", "The remaining notes are on the crystal's structure and ground state.", "The gap in r²SCAN is typically 20 to 30% too narrow, by our tests.", "r²SCAN can choose the wrong magnetic order, or give one to a crystal that really has none."], "values": {"filled_shells": {"Gd 5d": {"electrons_per_atom": 1.2, "centre_eV": -2.19, "lower_mark_eV": -3.5, "upper_mark_eV": -0.8}, "Gd 4f": {"electrons_per_atom": 7.1, "centre_eV": -2.39, "lower_mark_eV": -2.7, "upper_mark_eV": -1.8}, "O 2p": {"electrons_per_atom": 4.8, "centre_eV": -1.45, "lower_mark_eV": -3.0, "upper_mark_eV": -0.2}, "Cl 3p": {"electrons_per_atom": 5.5, "centre_eV": -1.97, "lower_mark_eV": -3.4, "upper_mark_eV": -0.6}}, "shares_within_0.3_eV_of_the_valence_band_top_percent": {"O 2p": 70, "Cl 3p": 18, "Gd 4f": 6, "Gd 5d": 4, "the rest": 2}, "shares_within_0.3_eV_of_the_conduction_band_bottom_percent": {"Gd 4f": 96, "Gd 5d": 3, "the rest": 1}, "shares_of_the_highest_filled_state_percent": {"O 2p": 62, "Cl 3p": 29, "Gd 5d": 4, "Gd 4f": 3, "the rest": 2}, "shares_of_the_lowest_empty_state_percent": {"Gd 4f": 77, "Gd 5d": 16, "the rest": 6}}, "structure": {"origin_choice": 2, "cell": {"a": 3.935, "c": 6.759}, "sites": [["Gd", "2c", 0.25, 0.25, 0.1703], ["O", "2a", 0.75, 0.25, 0], ["Cl", "2c", 0.25, 0.25, 0.6303]], "relaxed_in": "r²SCAN", "starting_structure": "a calculated one from the Materials Project"}, "ground_state": {"method": "r²SCAN", "program": "our DFT code", "energy_above_hull_meV_per_atom": 0, "magnetic_order": "antiferromagnetic"}, "run_times": {"this_property": ["Our DFT code, r²SCAN single point with density of states (12 atoms, 147 k-points, 784-point k-mesh for the density of states, spin-polarised): 18 s on 16 vCPUs (AMD EPYC)."]}}